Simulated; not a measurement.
{"formula": "Cs2AgBr3Cl", "space_group": "Amm2", "property": "Bader charges", "method": {"name": "r²SCAN+rVV10, with Bader's analysis of the density", "program": "our DFT code", "known_error": "In our tests on over 100 crystals, our DFT code's and VASP's mean charges of an element differed by 0.01 e in the median, and by about 0.3 e at most, in perchlorates, where our DFT code's match a calculation with all the electrons."}, "notes": ["A Bader charge is not an oxidation state: in a salt it's usually smaller, and in an alloy it also counts how the atoms share the space.", "Our own script averages the atoms' charges, and gives any maximum of the density on a bond between two like atoms of a non-metal or metalloid to those atoms.", "The remaining notes are on the crystal's structure and ground state.", "r²SCAN+rVV10 can choose the wrong magnetic order, or give one to a crystal that really has none."], "caution": "The crystal's structure or ground state is in some doubt; see the notes after the results.", "values": {"mean_charges_e": {"Cs": 0.85, "Ag": 0.64, "Br": -0.56, "Cl": -0.65}, "mean_basin_volumes_Å3": {"Cs": 37.8, "Ag": 25.0, "Br": 40.5, "Cl": 33.8}}, "structure": {"cell": {"a": 4.635, "b": 10.796, "c": 11.273}, "sites": [["Cs", "4d", 0, 0.2394, 0], ["Ag", "2b", 0.5, 0, 0.2522], ["Br", "2b", 0.5, 0, 0.48], ["Br", "4e", 0.5, 0.24, 0.2508], ["Cl", "2b", 0.5, 0, 0.0337]], "relaxed_in": "r²SCAN+rVV10", "starting_structure": "a calculated one from the Open Quantum Materials Database"}, "ground_state": {"method": "r²SCAN+rVV10", "program": "our DFT code", "energy_above_hull_meV_per_atom": 80, "magnetic_order": "antiferromagnetic"}, "notes_on_the_results": {"notes": ["The basins leave out 9% of the cell, where the density is under 0.001 electrons per bohr³.", "The remaining notes are on the crystal's structure and ground state.", "Where a spin is spread over several atoms, as here, the gap in r²SCAN+rVV10 was typically about half of HSE06's in our tests."]}, "run_times": {"this_property": ["Our DFT code, r²SCAN+rVV10 single point with Bader charges (14 atoms, 4×4×4 k-mesh, spin-polarised): 36 s on 16 vCPUs (AMD EPYC)."]}}